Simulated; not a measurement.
{"formula": "K14Ba2O9", "space_group": "P-3", "property": "orbital make-up of the electronic states", "method": {"name": "r²SCAN, with Löwdin's projections of the states", "program": "our DFT code", "known_error": "In our tests on 61 crystals, our DFT code and VASP agreed within 0.05 eV on a centre and 1 point on a share nine times in ten, but another choice of orbitals often changes a share by 10 to 60% of itself, and typically moves a centre by 0.1 eV, or by 0.3 for an early metal's d and 0.7 for a metal's p."}, "notes": ["Our DFT code projects the states on free atoms' orbitals, made orthogonal by Löwdin's method, and our own script averages over energy, so counts and shares are approximate.", "A shell's centre is the mean energy of the middle 80% of its filled states, over all its element's atoms, and its marks are the means around their 10% and 90% points. Its count includes its share of the bonds, so a formally empty shell has one too.", "What a shell has below the lowest energy that is counted, as in the 2s bands of N, O and F, is left out, so its count can be short.", "Energies are from the valence-band top, and states are counted down to −12 eV, or −17 for K 3p and Ba 5p. A shell may have gaps between its marks, so its centre is a mean and needn't be a level. Weight in a distant band can pull a mark far out, and the centre too.", "The shares of the highest filled and the lowest empty state are means over any states that are degenerate with them. Those within 0.3 eV can differ, since a flatter band nearby can outweigh that state.", "The empty d shell of Ba is projected on for the shares, and not for the counts.", "The d shell of Ba is wide enough to take in part of the neighbours' states, so its weight in the filled states can be too high.", "These states are calculated without spin–orbit coupling, which would split Ba 5p.", "The remaining notes are on the crystal's structure and ground state.", "The gap in r²SCAN is typically 20 to 30% too narrow, by our tests."], "caution": "Some of these results are doubtful; see the notes after them.", "values": {"filled_shells": {"K 3p": {"electrons_per_atom": 6.0, "centre_eV": -13.44, "lower_mark_eV": -13.9, "upper_mark_eV": -13.1}, "Ba 5p": {"electrons_per_atom": 5.9, "centre_eV": -10.72, "lower_mark_eV": -11.8, "upper_mark_eV": -10.3}, "O 2p": {"electrons_per_atom": 5.4, "centre_eV": -0.48, "lower_mark_eV": -0.9, "upper_mark_eV": -0.1}}, "shares_within_0.3_eV_of_the_valence_band_top_percent": {"O 2p": 91, "Ba 5d": 1, "the rest": 9}, "shares_within_0.3_eV_of_the_conduction_band_bottom_percent": {"O 2p": 4, "the rest": 96}, "shares_of_the_highest_filled_state_percent": {"O 2p": 93, "Ba 5d": 1, "the rest": 6}, "shares_of_the_lowest_empty_state_percent": {"O 2p": 1, "the rest": 99}}, "structure": {"cell": {"a": 7.824, "c": 10.909}, "sites": [["K", "2c", 0, 0, 0.2567], ["K", "6g", 0.0511, 0.3591, 0.0918], ["K", "6g", 0.0676, 0.6937, 0.412], ["Ba", "2d", "1/3", "2/3", 0.7418], ["O", "1a", 0, 0, 0], ["O", "2d", "1/3", "2/3", 0.9739], ["O", "6g", 0.048, 0.7012, 0.6598]], "relaxed_in": "r²SCAN", "starting_structure": "a calculated one from the Alexandria database"}, "ground_state": {"method": "r²SCAN", "program": "our DFT code", "energy_above_hull_meV_per_atom": 12, "magnetic_order": "none"}, "notes_on_the_results": {"notes": ["The highest energy at which K 3p holds most of the states is −12.95 eV, and the next band begins 2.15 eV above that. The highest energy at which Ba 5p holds most of the states is −10.65 eV, and the next band begins 9.50 eV above that.", "The rest of the states lies in shells that aren't named, such as most elements' outer s, or in no orbital, as between the atoms. At the conduction-band bottom it is so large that the named shells are a poor description. Most metals' empty p shells aren't projected on, so their neighbours' counts and shares take in part of that weight."]}, "run_times": {"this_property": ["Our DFT code, r²SCAN single point with density of states, 2 runs (25 atoms, 48 k-points, 320-point k-mesh for the density of states): 63 to 70 s each on 16 vCPUs (Intel Xeon).", "Of these, the runs added for the analysis of the shells (methods run: r²SCAN) used 19 vCPU-minutes.", "Of these, the runs added for the analysis of the band edges (methods run: r²SCAN) used 17 vCPU-minutes.", "A calculation may also rest on runs that weren't added for it."]}}